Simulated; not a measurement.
{"formula": "Ca2GaSi3", "space_group": "Fmmm", "property": "optical response and colour of a metal", "method": {"name": "r²SCAN", "program": "dft", "known_error": "In our tests on 21 metals, its reflectance near 633 nm missed the measured one by 4 percentage points in the median, but by 19 to 28 in copper, TiN and AuAl₂, and in an earlier test by 38 in VN."}, "notes": ["The spectrum is that of independent particles, without local fields or spin–orbit coupling. The free electrons' damping isn't calculated, but taken as 0.1 eV. The transitions between bands are smeared by 0.1 eV, and their lifetimes, which would smooth peaks and dips, are left out.", "A reflectance is a flat surface's at normal incidence, and the colour is that of its mirror reflection in daylight. They and ε are means over polarisations. The film is free-standing and has that mean ε, and the sunlight is AM1.5G. The sphere is far smaller than the wavelength, and a value for a range is a mean over photon energy. The dip is the lowest clear local minimum from 390 to 750 nm, and its place is only rough.", "The lowest plasmon is taken as the first energy at which ε₁ rises through zero with an ε₂ under 2, or under 5 if that zero is sharp. The strongest peak of energy loss can lie far higher. Over 8 eV ε₁ often grazes zero, so the plasmon can be many eV wide, and another zero could have counted. Its energy hasn't been tested against measurement."], "caution": "The crystal's structure or ground state is in some doubt; see the notes after the results.", "structure": {"cell": {"a": 8.125, "b": 8.709, "c": 14.075}, "sites": [["Ca", "8f", 0.25, 0.25, 0.25], ["Ca", "8h", 0, 0.2475, 0], ["Ga", "8i", 0, 0, 0.3335], ["Si", "8i", 0, 0, 0.165], ["Si", "16n", 0.2478, 0, 0.0824]], "relaxed_in": "r²SCAN", "starting_structure": "a guess, made by putting other elements into a known structure and scaling its cell"}, "values": {"unscreened_plasma_energy_of_free_electrons_eV": 4.67, "least_unscreened_plasma_energy_over_polarisations_eV": 3.13, "polarisation_of_plasmon_and_onset": "along a", "lowest_plasmon_eV": 14.26, "interband_onset_eV": null, "reflectance_percent": {"450 nm": 36, "550 nm": 24, "633 nm": 44, "650 nm": 49}, "permittivity_at_633_nm": {"ε1": -2.3, "ε2": 5.5}, "dip_in_reflectance": {"wavelength_nm": 530, "reflectance_percent": 23}, "interband_ε2": {"0.5 eV": 22, "0.75 eV": 24, "1 eV": 42, "1.25 eV": 21, "1.5 eV": 10, "2 eV": 5.1, "3 eV": 17, "5 eV": 8.3}, "plasmonic_quality_−ε1/ε2_at_633_nm": 0.41, "colour_CIELAB": {"L*": 60, "a*": 21, "b*": -10, "C*": 23}, "sunlight_absorbed_by_an_opaque_piece_percent": 44, "daylight_through_a_10_nm_film_percent": 60, "width_of_hyperbolic_range_eV": 0.0, "absorption_of_a_small_sphere_in_water_um2_per_um3": {"400 to 700 nm": 20, "700 to 1350 nm": 7.5}, "mean_interband_ε2_from_800_to_2500_nm": 25}, "ground_state": {"method": "r²SCAN", "program": "dft", "energy_above_hull_meV_per_atom": 48, "magnetic_order": "none"}, "notes_on_the_results": {"notes": ["The free electrons' plasma energy is 4.67 eV (5.3 along a, 3.1 along b and 5.3 along c). The plasmon is given for light polarised along a, where the crystal conducts best. That polarisation's ε₁ first rises through zero at 2.12 eV, but with an ε₂ of 5.5 that is too damped to count as a plasmon. The lowest zero that is sharp, or has little loss, is the plasmon at 14.26 eV.", "Up to 8 eV, the mean ε₂ of the transitions between bands has local peaks of 42 at 1.0 eV, 17 at 3.0 eV and 15 at 3.8 eV. For light polarised along a, the ε₂ of the transitions between bands is already over 1 at 0.3 eV, the lowest energy that is looked at, so no onset is given. A clear window, in which it stays under 1 just above the plasmon, is looked for only where the plasmon lies under 5 eV.", "At 633 nm, depending on the polarisation, it reflects 46% along a, 43% along b and 42% along c, a contrast of 3 points by the unrounded values.", "Between 0.5 and 5 eV, a small sphere of it in water absorbs with its most prominent peak at 1.95 eV, where its cross-section for each volume is 36 μm² per μm³ and ε is −2.3 + 5.1i for the polarisation that absorbs most. By 5 eV that cross-section has risen further, to 53. The sphere's plasmon needs ε₁ near −3.5 and a small ε₂.", "From 3.71 eV to 5.21 eV, ε₁ is negative for one polarisation and positive for another, and that is the widest of several such stretches. But to count as hyperbolic it has to be larger in size than ε₂ in both, and no such range is 0.05 eV wide. Within that stretch it comes nearest at 4.39 eV, where ε is −5.4 + 14i along a, 3.9 + 9.1i along b and −6.1 + 14i along c.", "The remaining notes are on the crystal's structure and ground state.", "Another structure of this formula, one from Alexandria in space group Imm2, lies 30 meV per atom below the crystal."]}, "run_times": {"this_property": ["r²SCAN single point with independent-particle optics (12 atoms, 243 k-points, 140 bands, k·p interpolation between the k-points): 4.1 min on 4 vCPUs (Intel Xeon)."]}}